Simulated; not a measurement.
{"formula": "SrZnSn3", "space_group": "I4mm", "property": "Mössbauer parameters", "of": {"nucleus": "119Sn"}, "method": {"name": "r²SCAN", "program": "dft", "known_error": "In our tests its isomer shifts missed 27 measured ones by 0.12 mm/s on average, and its splittings were typically a quarter off, and too large for tin(II)."}, "notes": ["The parameters are for atoms at rest. Velocities are for the γ ray of 23.87 keV. The splitting has the sign of eQVzz, for the excited level's tabulated quadrupole moment Q of −132 mb (Stone, IAEA, INDC(NDS)-0833, 2021). A site's number counts its element's sites in the structure's order.", "The isomer shift is against CaSnO₃ or SnO₂, from the density at the nucleus by a straight line that is fitted to the measured shifts of 27 sites. How well it ranks similar crystals hasn't been tested.", "Spin–orbit coupling is left out, which can move the gradients at and beside Sn. In our tests it moved some heavy elements' by next to nothing, and Bi's in Bi₂Se₃ by over half.", "Where the asymmetry is near 1, the signs and Vzz's axis say little.", "The remaining notes are on the crystal's structure and ground state.", "r²SCAN puts grey tin, the reference for Sn, about 0.1 eV per atom too far below white tin, the metal (against the real difference in Mehl et al., arXiv:2010.07168). So a metal's formation energy can be about 0.1 eV too high for each Sn atom, as our fit to measured intermetallics also finds, with a wide scatter. That changes its energy above the hull only where elemental Sn is a competing phase."], "values": {"sites": {"Sn1": {"isomer_shift_mm_per_s": 2.12, "quadrupole_splitting_mm_per_s": 0.96, "Vzz_1e21_V_per_m2": -11.6, "asymmetry": 0, "Vzz_axis": "along c (towards a neighbouring Zn)"}, "Sn2": {"isomer_shift_mm_per_s": 2.41, "quadrupole_splitting_mm_per_s": 1.3, "Vzz_1e21_V_per_m2": -13.9, "asymmetry": 0.92, "Vzz_axis": "along c"}}, "mean_isomer_shift_mm_per_s": 2.31}, "structure": {"cell": {"a": 5.137, "c": 10.516}, "sites": [["Sr", "2a", 0, 0, 0], ["Zn", "2a", 0, 0, 0.351], ["Sn", "2a", 0, 0, 0.6026], ["Sn", "4b", 0, 0.5, 0.2501]], "relaxed_in": "r²SCAN", "starting_structure": "a calculated one from the Alexandria database"}, "ground_state": {"method": "r²SCAN", "program": "dft", "energy_above_hull_meV_per_atom": 89, "magnetic_order": "none"}, "notes_on_the_results": {"notes": ["By Löwdin's projections, Sn1's valence shell holds 1.46 s and 2.86 p electrons, of which the p orbital along the axis of Vzz holds 1.10 electrons, and the two across it 0.88 each on average; Sn2's valence shell holds 1.57 s and 2.87 p electrons, of which the p orbital along the axis of Vzz holds 1.09 electrons, and the two across it 0.89 each on average. These counts move charge from anions to cations, so they compare only between sites with like neighbours, and to about 0.03 electron. In our tests such counts followed large changes of a gradient, but not always those of about 10%. In a few test crystals an s electron was worth about +3.6 mm/s of shift, and a p electron −0.4."]}, "run_times": {"this_property": ["r²SCAN single point with electric field gradients (5 atoms, 3,200 k-points): 15 s on 16 vCPUs (AMD EPYC).", "r²SCAN single point with electric field gradients (5 atoms, 1,600 k-points): 22 s on 4 vCPUs (AMD EPYC).", "r²SCAN single point (5 atoms, 600 k-points): 14 s on 4 vCPUs (AMD EPYC).", "Together these used 6.4 vCPU-minutes."]}}